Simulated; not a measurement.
{"formula": "Mn2CoAl3", "space_group": "P4/mmm", "property": "surface energy and work function", "of": {"face": "(1 0 0)", "termination": "half a plane of Mn2Co, with 3 Al at 1.40 Å beneath it as cut"}, "method": {"name": "r²SCAN on a slab", "program": "dft", "known_error": "In our r²SCAN tests on four faces of Fe and Ni, work functions were 0.25 to 1.0 eV too low, and Fe's mean surface energy matched measurement; other magnets' are untested."}, "notes": ["The slab was started in the crystal's magnetic order, and no other was tried at the face.", "The surface stress is rough: in our test on one face of a metal, it went from 0.8 to 1.9 N/m with the mesh and the thickness.", "The moments are sizes, for each element's outermost atoms, however deep those lie. Each is within a sphere whose radius is about 0.4 of its atom's shortest bond, so a change in that bond at the face changes the value by that alone.", "The cut leaves half of one plane on each side, and a face that ends in a whole plane can have very different values.", "The slab is bare and stoichiometric. A learned potential (PET-OMat) chose its cut and starting positions, from which r²SCAN relaxed it. A reconstruction may have been missed, and no other thickness was tried.", "The remaining notes are on the crystal's structure and ground state.", "r²SCAN puts the magnetic metals Cr, Fe and Co too low in energy beside many of their compounds, so one that has been made can seem unstable, most of all where that element is among its competing phases.", "r²SCAN can give a metal moments that are too large, or that the real one lacks, and can choose the wrong order.", "r²SCAN's large moments on Mn made several metals' volumes over 5% too large in our tests."], "structure": {"cell": {"a": 2.798, "c": 9.961}, "sites": [["Mn", "2g", 0, 0, 0.3206], ["Co", "1a", 0, 0, 0], ["Al", "1d", 0.5, 0.5, 0.5], ["Al", "2h", 0.5, 0.5, 0.1431]], "relaxed_in": "r²SCAN", "starting_structure": "a calculated one from the Alexandria database", "slab": {"atoms": 48, "thickness_A": 11.2, "surface_cell": {"a": 2.8, "b": 19.92, "gamma": 90.0}}}, "values": {"surface_energy_J_per_m2": 2.12, "work_function_eV": 4.13, "tensile_surface_stress_averaged_over_directions_N_per_m": 1.6, "outer_atoms_move_out_from_slab_middle_A": {"Mn": -0.02, "Co": 0.01}, "moment_within_spheres_of_topmost_atoms_μB": {"Mn": 3.95, "Co": 1.58}, "their_moment_within_spheres_in_the_crystal_μB": {"Mn": 3.11, "Co": 0.45}}, "ground_state": {"method": "r²SCAN", "program": "dft", "energy_above_hull_meV_per_atom": 14, "magnetic_order": "antiferromagnetic"}, "notes_on_the_results": {"notes": ["The cut breaks 28.7 Mn–Al (2.65 to 2.67 Å), 14.4 Co–Al (2.44 Å), 10.8 Al–Al (2.80 Å), 7.2 Mn–Mn (2.80 Å) and 3.6 Co–Co (2.80 Å) bonds per nm², for the two new faces together.", "Another cut of this face gives 2.14 J/m², as the mean of its two sides.", "Another cut of this face gives 2.19 J/m²."]}, "run_times": {"this_property": ["The learned potential PET-OMat, first guess at the structure, which DFT may not use (12 atoms): 7 s on 4 vCPUs (AMD EPYC).", "The learned potential PET-OMat, screening and relaxations of candidate slabs, 4 runs: from 39 s (at most 96 atoms, 1 face) to 4.6 min (at most 96 atoms, 11 faces) on 16 vCPUs (AMD EPYC), summing to 8.1 min.", "r²SCAN relaxation in a fixed cell, 6 runs (spin-polarised, cell with vacuum): from 14 s (12 atoms, 169 k-points, 4 steps) to 3.6 min (48 atoms, 26 k-points, 5 steps) on 16 vCPUs (AMD EPYC), summing to 8.4 min.", "r²SCAN single point, 9 runs (spin-polarised): from 20 s (12 atoms, 1,600 k-points) to 2.6 min (12 atoms, 1,860 k-points) on 16 vCPUs (AMD EPYC), summing to 13 min.", "Together these used 7.8 vCPU-hours.", "These runs were for 6 cuts of its faces together."]}}